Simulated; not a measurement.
{"formula": "Pd2RuF8", "space_group": "C2/m", "property": "orbital make-up of the electronic states", "method": {"name": "r²SCAN, with Löwdin's projections of the states", "program": "our DFT code", "known_error": "In our tests on 61 crystals, our DFT code and VASP agreed within 0.05 eV on a centre and 1 point on a share nine times in ten, but another choice of orbitals often changes a share by 10 to 60% of itself, and typically moves a centre by 0.1 eV, or by 0.3 for an early metal's d and 0.7 for a metal's p."}, "notes": ["Our DFT code projects the states on free atoms' orbitals, made orthogonal by Löwdin's method, and our own script averages over energy, so counts and shares are approximate.", "A shell's centre is the mean energy of the middle 80% of its filled states, over all its element's atoms, and its marks are the means around their 10% and 90% points. Its count includes its share of the bonds, so a formally empty shell has one too.", "What a shell has below the lowest energy that is counted, as in the 2s bands of N, O and F, is left out, so its count can be short.", "Energies are from the valence-band top, and states are counted down to −12 eV. A shell may have gaps between its marks, so its centre is a mean and needn't be a level. Weight in a distant band can pull a mark far out, and the centre too.", "The shares of the highest filled and the lowest empty state are means over any states that are degenerate with them. Those within 0.3 eV can differ, since a flatter band nearby can outweigh that state.", "The rest of the states lies in shells that aren't named, such as most elements' outer s, or in no orbital, as between the atoms. Most metals' empty p shells aren't projected on, so their neighbours' counts and shares take in part of that weight.", "The remaining notes are on the crystal's structure and ground state.", "r²SCAN can choose the wrong magnetic order, or give one to a crystal that really has none."], "caution": "The crystal's structure or ground state is in some doubt; see the notes after the results.", "values": {"filled_shells": {"Pd 4d": {"electrons_per_atom": 8.3, "centre_eV": -2.51, "lower_mark_eV": -6.0, "upper_mark_eV": -1.3}, "Ru 4d": {"electrons_per_atom": 5.6, "centre_eV": -4.05, "lower_mark_eV": -7.7, "upper_mark_eV": -0.5}, "F 2p": {"electrons_per_atom": 5.6, "centre_eV": -4.98, "lower_mark_eV": -7.0, "upper_mark_eV": -2.6}}, "shares_within_0.3_eV_of_the_valence_band_top_percent": {"Ru 4d": 65, "F 2p": 26, "Pd 4d": 8, "the rest": 2}, "shares_within_0.3_eV_of_the_conduction_band_bottom_percent": {"Ru 4d": 67, "F 2p": 23, "Pd 4d": 8, "the rest": 2}, "shares_of_the_highest_filled_state_percent": {"Ru 4d": 66, "F 2p": 28, "Pd 4d": 4, "the rest": 2}, "shares_of_the_lowest_empty_state_percent": {"Ru 4d": 71, "F 2p": 21, "Pd 4d": 4, "the rest": 4}}, "structure": {"cell": {"a": 9.386, "b": 7.006, "c": 4.427, "beta": 94.41}, "sites": [["Pd", "4i", 0.3752, 0, 0.7544], ["Ru", "2a", 0, 0, 0], ["F", "4i", 0.1426, 0, 0.7249], ["F", "4i", 0.3957, 0, 0.2553], ["F", "8j", 0.1128, 0.193, 0.227]], "relaxed_in": "r²SCAN", "starting_structure": "a calculated one from the Alexandria database"}, "ground_state": {"method": "r²SCAN", "program": "our DFT code", "energy_above_hull_meV_per_atom": 42, "magnetic_order": "antiferromagnetic"}, "notes_on_the_results": {"notes": ["The remaining notes are on the crystal's structure and ground state.", "Without a U, the gap in r²SCAN of a compound with moments on an open d shell can be several times too narrow.", "The ground state leaves out spin–orbit coupling, which is strong on Ru, and can change or remove the moments, and with them the order and any gap."]}, "run_times": {"this_property": ["Our DFT code, r²SCAN single point with density of states (22 atoms, 5×5×5 k-mesh, 10×10×10 k-mesh for the density of states, spin-polarised): 2.0 min on 16 vCPUs (AMD EPYC)."]}}